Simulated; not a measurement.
{"material": "amorphous Al₀.₆Mg₀.₄O₀.₉₅N₀.₂₄ on 4H-SiC", "family": "amorphous insulators on GaN and silicon carbide", "design": {"channel": "4H-SiC", "host": "Al", "guest": "Mg", "share": 0.4, "nitrogen": 0.2}, "what": "one cell of amorphous Al₀.₆Mg₀.₄O₀.₉₅N₀.₂₄", "formula": "Al36Mg24N14O57", "method": "Quenched from the melt with the learned potential PET-MAD, which also gave the vibrations, and relaxed with its cell in r²SCAN (our DFT code). The gap with vibrations is from one snapshot, so its difference from the gap at rest is noisy. A gap is at Γ. It passes over one filled level for every 20 anions, and up to as many empty ones that are spread over fewer than ten atoms. The optical permittivity is from r²SCAN in VASP.", "check_against_measurements": {"summary": "Barriers for holes were compared with 18 photoemission values from three groups, mostly of simple oxides on GaN. A change of insulator within one group's values was 0.63 eV off, against 1.03 eV for predicting no change, but among the metal oxides alone it was hardly better than predicting no change. Barriers for electrons failed the same check (1.6 eV off, no better than no change), and oxynitrides, the interface's own dipole and the other properties are unchecked.", "properties": {"barrier for holes": {"bar": "missed, with an error in a change of 0.63 eV, where 0.5 was allowed and predicting no change gives 1.03", "least_change_taken_as_resolved": "0.65 eV"}}, "failed": {"barrier for electrons": "an error in a change of 1.63 eV, against a bar of 0.50 and 1.60 for predicting no change"}}, "known_limit": "Against 12 measured cases on GaN and SiC, ten of this method's conduction edges were within about 0.8 eV, as often high as low. MgO's was about 3 eV too low, and that of an oxide of Al and Ti 1.5 eV too high. So a change in the barrier for electrons between insulators was no better than predicting none.", "caveats": ["By our own rule, a cell is partly crystallised if its cations' strongest Bragg peak is over half a perfect crystal's. Glassy ones have 0.15 to 0.4 of it, and some lie between.", "The hybrid's gaps of these glasses can miss those of real films by about 2 eV either way. Silica's is 9.9 eV against a measured 8.9 (Afanas'ev and Stesmans, 2000), and MgO's barriers on GaN are 2.3 eV for holes and 0.1 for electrons, against a measured 1.2 and 2.8 (Supardan and colleagues, 2019)."], "quench_ps": 13.8, "partly_crystallised": false, "density_g_cm3": 2.903, "optical_permittivity_zz": 3.047, "gap_ev": {"r2scan": 3.216, "hse06": 4.084, "dielectric_dependent_pbe0": 5.498, "dielectric_dependent_pbe0_with_vibrations": 5.23}, "cations": {"Al": {"anions_around": 4.083, "median_bond_angstrom": 1.807}, "Mg": {"anions_around": 4.625, "median_bond_angstrom": 2.062}}, "largest_force_left_ev_angstrom": 0.038, "structure_from_learned_potential": {"lattice_angstrom": [[11.5, 0.0, 0.0], [0.0, 11.5, 0.0], [0.0, 0.0, 11.5]], "sites_fractional": [["O", 0.0812, 0.5209, 0.9457], ["Mg", 0.0551, 0.6163, 0.7974], ["O", 0.7126, 0.4606, 0.5212], ["O", 0.0378, 0.0501, 0.0923], ["Mg", 0.4215, 0.8221, 0.1468], ["N", 0.345, 0.1559, 0.6907], ["Al", 0.4813, 0.5412, 0.0343], ["N", 0.9889, 0.8012, 0.0638], ["Al", 0.1, 0.7766, 0.1804], ["O", 0.92, 0.2141, 0.9565], ["O", 0.9271, 0.74, 0.82], ["Mg", 0.901, 0.8, 0.6398], ["O", 0.0097, 0.9819, 0.8706], ["N", 0.5824, 0.994, 0.6531], ["Al", 0.7727, 0.6965, 0.8067], ["Mg", 0.2245, 0.4348, 0.0379], ["N", 0.5098, 0.1126, 0.0712], ["O", 0.0085, 0.6554, 0.2313], ["O", 0.1282, 0.3754, 0.5915], ["Al", 0.958, 0.0064, 0.727], ["O", 0.4163, 0.9058, 0.2928], ["Al", 0.5782, 0.085, 0.9341], ["N", 0.6625, 0.9518, 0.4226], ["Mg", 0.8276, 0.1643, 0.3348], ["O", 0.7531, 0.4393, 0.2736], ["O", 0.6973, 0.1118, 0.2364], ["Mg", 0.0231, 0.5134, 0.5708], ["Al", 0.706, 0.9607, 0.1978], ["Al", 0.9303, 0.93, 0.1312], ["O", 0.9454, 0.3777, 0.815], ["O", 0.3834, 0.8011, 0.9642], ["Al", 0.489, 0.2309, 0.6842], ["Mg", 0.8561, 0.707, 0.3178], ["Al", 0.7155, 0.3115, 0.5656], ["Al", 0.0445, 0.2881, 0.2041], ["Mg", 0.784, 0.6186, 0.5327], ["O", 0.3299, 0.2631, 0.9479], ["O", 0.7211, 0.0953, 0.8736], ["Al", 0.045, 0.544, 0.33], ["Al", 0.5903, 0.2061, 0.1707], ["O", 0.1838, 0.6015, 0.3736], ["Mg", 0.369, 0.88, 0.4476], ["Al", 0.1411, 0.0515, 0.2081], ["Al", 0.286, 0.8802, 0.8728], ["O", 0.7337, 0.5494, 0.829], ["Al", 0.2983, 0.1416, 0.542], ["O", 0.0979, 0.3211, 0.0654], ["O", 0.8879, 0.4527, 0.0571], ["N", 0.6063, 0.847, 0.163], ["Al", 0.5349, 0.7803, 0.9021], ["O", 0.4975, 0.7601, 0.508], ["N", 0.1664, 0.7698, 0.8734], ["O", 0.7676, 0.6458, 0.1482], ["O", 0.3311, 0.8618, 0.7228], ["Al", 0.2705, 0.1608, 0.8311], ["N", 0.2422, 0.7188, 0.1436], ["Al", 0.993, 0.3861, 0.965], ["Mg", 0.8038, 0.1537, 0.0614], ["Al", 0.2181, 0.6638, 0.5119], ["Mg", 0.9319, 0.6202, 0.0757], ["Al", 0.288, 0.613, 0.2527], ["Al", 0.4481, 0.417, 0.2538], ["Al", 0.0368, 0.1159, 0.9497], ["O", 0.0797, 0.3987, 0.3035], ["O", 0.2823, 0.0803, 0.1625], ["Mg", 0.4324, 0.9987, 0.7418], ["Al", 0.4581, 0.6086, 0.4511], ["O", 0.741, 0.3313, 0.7166], ["O", 0.4179, 0.6634, 0.3134], ["O", 0.9457, 0.1546, 0.6936], ["O", 0.7046, 0.7777, 0.9187], ["Mg", 0.4135, 0.0736, 0.277], ["Al", 0.6861, 0.9822, 0.771], ["O", 0.5564, 0.9403, 0.8712], ["O", 0.3141, 0.4676, 0.1981], ["O", 0.0986, 0.9125, 0.2675], ["Mg", 0.1586, 0.2896, 0.4208], ["Al", 0.4791, 0.3002, 0.4332], ["Al", 0.0205, 0.8286, 0.9132], ["Mg", 0.3067, 0.4203, 0.6074], ["O", 0.3284, 0.2876, 0.4821], ["O", 0.9042, 0.5576, 0.6752], ["N", 0.3468, 0.5884, 0.566], ["Mg", 0.0578, 0.2857, 0.7221], ["Mg", 0.17, 0.8175, 0.6738], ["O", 0.4818, 0.4562, 0.4039], ["O", 0.8935, 0.2549, 0.1993], ["Al", 0.8188, 0.924, 0.413], ["O", 0.4092, 0.0562, 0.4678], ["Al", 0.8265, 0.4556, 0.7542], ["O", 0.3356, 0.555, 0.9805], ["O", 0.1149, 0.6524, 0.629], ["Mg", 0.0835, 0.947, 0.4582], ["Mg", 0.5673, 0.8104, 0.3352], ["O", 0.4467, 0.3789, 0.7302], ["O", 0.8029, 0.9898, 0.076], ["Mg", 0.5676, 0.521, 0.7931], ["N", 0.8408, 0.2749, 0.469], ["Al", 0.4548, 0.3239, 0.8816], ["O", 0.922, 0.0355, 0.4253], ["N", 0.5735, 0.2291, 0.5443], ["Al", 0.6703, 0.5671, 0.2455], ["O", 0.2183, 0.8204, 0.4995], ["O", 0.5178, 0.6838, 0.7852], ["Al", 0.6787, 0.7456, 0.0707], ["Mg", 0.9664, 0.1617, 0.525], ["O", 0.1495, 0.1205, 0.508], ["N", 0.923, 0.5473, 0.4266], ["O", 0.125, 0.1946, 0.8476], ["O", 0.547, 0.5036, 0.1724], ["N", 0.3069, 0.0304, 0.9088], ["O", 0.5488, 0.6737, 0.022], ["O", 0.6757, 0.6608, 0.3658], ["O", 0.7378, 0.7301, 0.6598], ["Al", 0.3568, 0.1144, 0.0347], ["Al", 0.2626, 0.6909, 0.9873], ["O", 0.037, 0.9149, 0.6336], ["Al", 0.5733, 0.0585, 0.5104], ["Al", 0.8006, 0.369, 0.1466], ["O", 0.5315, 0.4358, 0.9397], ["Al", 0.824, 0.4241, 0.4138], ["O", 0.8424, 0.8867, 0.2605], ["O", 0.6913, 0.2857, 0.0844], ["O", 0.8215, 0.9411, 0.7153], ["Mg", 0.4165, 0.7209, 0.6622], ["O", 0.8684, 0.7918, 0.4726], ["O", 0.5273, 0.1962, 0.8332], ["Mg", 0.8269, 0.2183, 0.8113], ["N", 0.4834, 0.26, 0.2777], ["Mg", 0.6381, 0.8412, 0.5729], ["O", 0.1087, 0.1777, 0.2869]]}, "structure_after_r2scan": {"lattice_angstrom": [[11.505, -0.089, -0.066], [-0.089, 11.251, -0.052], [-0.066, -0.052, 11.767]], "sites_fractional": [["O", 0.1004, 0.4989, 0.9274], ["Mg", 0.062, 0.6141, 0.7997], ["O", 0.7074, 0.4635, 0.5133], ["O", 0.0437, 0.0528, 0.0896], ["Mg", 0.4216, 0.8254, 0.1468], ["N", 0.3417, 0.1588, 0.6907], ["Al", 0.4849, 0.5379, 0.035], ["N", 0.988, 0.7977, 0.0626], ["Al", 0.0988, 0.7697, 0.1755], ["O", 0.9236, 0.2162, 0.9542], ["O", 0.9275, 0.7378, 0.8206], ["Mg", 0.9012, 0.7988, 0.6442], ["O", 0.0129, 0.9833, 0.8727], ["N", 0.5824, 0.9972, 0.6569], ["Al", 0.7712, 0.7024, 0.8085], ["Mg", 0.2313, 0.4196, 0.0271], ["N", 0.5101, 0.1196, 0.0653], ["O", 0.004, 0.6529, 0.2319], ["O", 0.1249, 0.3752, 0.5944], ["Al", 0.9594, 0.0088, 0.7332], ["O", 0.4186, 0.9068, 0.2927], ["Al", 0.5754, 0.0892, 0.9321], ["N", 0.6622, 0.953, 0.4315], ["Mg", 0.8282, 0.1645, 0.3334], ["O", 0.7574, 0.4401, 0.2696], ["O", 0.694, 0.109, 0.2394], ["Mg", 0.0193, 0.5128, 0.569], ["Al", 0.7117, 0.9589, 0.196], ["Al", 0.9391, 0.9293, 0.1402], ["O", 0.9369, 0.3794, 0.817], ["O", 0.3824, 0.8006, 0.965], ["Al", 0.4891, 0.2337, 0.6833], ["Mg", 0.8589, 0.7061, 0.3272], ["Al", 0.7126, 0.3145, 0.5623], ["Al", 0.0505, 0.2847, 0.2041], ["Mg", 0.7845, 0.6199, 0.535], ["O", 0.3299, 0.2688, 0.9458], ["O", 0.7211, 0.0991, 0.88], ["Al", 0.0427, 0.5433, 0.3311], ["Al", 0.5931, 0.206, 0.171], ["O", 0.1813, 0.6063, 0.3715], ["Mg", 0.3691, 0.8762, 0.4422], ["Al", 0.1465, 0.0494, 0.2024], ["Al", 0.2847, 0.877, 0.8734], ["O", 0.7341, 0.5518, 0.8289], ["Al", 0.2968, 0.1405, 0.5439], ["O", 0.1005, 0.3121, 0.0667], ["O", 0.8994, 0.4518, 0.0588], ["N", 0.6052, 0.8472, 0.1627], ["Al", 0.5312, 0.7808, 0.9013], ["O", 0.4986, 0.7582, 0.508], ["N", 0.165, 0.764, 0.8775], ["O", 0.7605, 0.6426, 0.1394], ["O", 0.3293, 0.8592, 0.7269], ["Al", 0.2688, 0.1632, 0.829], ["N", 0.2415, 0.7144, 0.142], ["Al", 0.9967, 0.3794, 0.9634], ["Mg", 0.8019, 0.1492, 0.0456], ["Al", 0.2142, 0.6646, 0.5105], ["Mg", 0.9193, 0.6244, 0.0832], ["Al", 0.2854, 0.6099, 0.2522], ["Al", 0.4462, 0.4153, 0.2546], ["Al", 0.043, 0.12, 0.9526], ["O", 0.0796, 0.3965, 0.306], ["O", 0.2881, 0.073, 0.1579], ["Mg", 0.4315, 0.0004, 0.7425], ["Al", 0.4513, 0.6078, 0.4511], ["O", 0.738, 0.332, 0.7106], ["O", 0.413, 0.6645, 0.3171], ["O", 0.9453, 0.1578, 0.6955], ["O", 0.7033, 0.7835, 0.9183], ["Mg", 0.4149, 0.0766, 0.2775], ["Al", 0.6849, 0.9829, 0.7748], ["O", 0.5533, 0.942, 0.8697], ["O", 0.3118, 0.4619, 0.1996], ["O", 0.0889, 0.911, 0.2545], ["Mg", 0.1602, 0.2859, 0.4185], ["Al", 0.4774, 0.2999, 0.4326], ["Al", 0.0203, 0.8271, 0.916], ["Mg", 0.3028, 0.4193, 0.6085], ["O", 0.3276, 0.2876, 0.4824], ["O", 0.8998, 0.5567, 0.6686], ["N", 0.3422, 0.5883, 0.5628], ["Mg", 0.0562, 0.2937, 0.7269], ["Mg", 0.1697, 0.8197, 0.6722], ["O", 0.4798, 0.4572, 0.4012], ["O", 0.8993, 0.2516, 0.2012], ["Al", 0.8165, 0.9248, 0.4166], ["O", 0.4066, 0.0535, 0.4725], ["Al", 0.8238, 0.4587, 0.7524], ["O", 0.34, 0.5501, 0.9839], ["O", 0.1138, 0.6537, 0.6276], ["Mg", 0.0801, 0.953, 0.4678], ["Mg", 0.5712, 0.8118, 0.3343], ["O", 0.448, 0.3836, 0.7326], ["O", 0.8112, 0.9876, 0.083], ["Mg", 0.5678, 0.523, 0.7965], ["N", 0.8365, 0.2761, 0.4681], ["Al", 0.456, 0.3255, 0.8796], ["O", 0.9236, 0.0369, 0.4286], ["N", 0.5693, 0.2315, 0.5448], ["Al", 0.6712, 0.5674, 0.2413], ["O", 0.2162, 0.8254, 0.5002], ["O", 0.5154, 0.6855, 0.7837], ["Al", 0.6768, 0.7485, 0.0669], ["Mg", 0.9597, 0.1671, 0.5309], ["O", 0.148, 0.1205, 0.5078], ["N", 0.9228, 0.5498, 0.4266], ["O", 0.1252, 0.2013, 0.8481], ["O", 0.5443, 0.5028, 0.1728], ["N", 0.3036, 0.0318, 0.9067], ["O", 0.5491, 0.6737, 0.0161], ["O", 0.6821, 0.6645, 0.3576], ["O", 0.736, 0.731, 0.6631], ["Al", 0.3571, 0.1138, 0.0321], ["Al", 0.2627, 0.6854, 0.9891], ["O", 0.0363, 0.9177, 0.6392], ["Al", 0.5717, 0.0593, 0.5152], ["Al", 0.8104, 0.3674, 0.1473], ["O", 0.5381, 0.4353, 0.94], ["Al", 0.8197, 0.4263, 0.4111], ["O", 0.8415, 0.8861, 0.2665], ["O", 0.6977, 0.2838, 0.0872], ["O", 0.8213, 0.9433, 0.7238], ["Mg", 0.4165, 0.7209, 0.6602], ["O", 0.8671, 0.7933, 0.4796], ["O", 0.525, 0.196, 0.8295], ["Mg", 0.8275, 0.2231, 0.8095], ["N", 0.486, 0.2571, 0.2795], ["Mg", 0.6387, 0.8425, 0.575], ["O", 0.1205, 0.1751, 0.2842]]}, "run_times": ["r²SCAN and HSE06 on the channel's crystal in our DFT code (8 atoms): 8 s on 16 vCPUs (Intel Xeon).", "melt, quench and vibrations of the glass with PET-MAD, 6 runs (131 atoms): 2,327 to 3,266 s each on 4 vCPUs (AMD EPYC).", "r²SCAN relaxation of the glass in our DFT code, 6 runs (131 atoms): 96 to 586 s each on 16 vCPUs (AMD EPYC, Intel Xeon).", "levels of the glass in our DFT code, once with HSE06 and twice with dielectric-dependent PBE0, 6 runs (131 atoms): 287 to 531 s each on 16 vCPUs (AMD EPYC, Intel Xeon).", "melt and quench of the insulator on the channel with PET-MAD, 10 runs (299 atoms): 925 to 2,479 s each on 16 vCPUs (AMD EPYC, Intel Xeon).", "r²SCAN relaxation of the stack in our DFT code, 10 runs (395 atoms): 155 to 489 s each on 16 vCPUs (AMD EPYC, Intel Xeon)."]}